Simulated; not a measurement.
{"material": "amorphous Sr₂Y₂O₅ on GaN", "family": "amorphous insulators on GaN and silicon carbide", "design": {"channel": "GaN", "host": "Y", "guest": "Sr", "share": 0.5, "nitrogen": 0}, "what": "one periodic stack of amorphous Sr₂Y₂O₅ and GaN(0001), with two interfaces", "formula": "Ga120Sr24Y24H18N120O69", "method": "Quenched from the melt with the learned potential PET-MAD, and partly relaxed in r²SCAN with the channel's inner planes held. The barriers use this stack's line-up, HSE06 edges for the channel, and dielectric-dependent PBE0 edges for the vibrating glass. The channel is two mirrored halves, whose backs are capped with hydrogen and face each other across a gap.", "check_against_measurements": {"summary": "Barriers for holes were compared with 18 photoemission values from three groups, mostly of simple oxides on GaN. A change of insulator within one group's values was 0.63 eV off, against 1.03 eV for predicting no change, but among the metal oxides alone it was hardly better than predicting no change. Barriers for electrons failed the same check (1.6 eV off, no better than no change), and oxynitrides, the interface's own dipole and the other properties are unchecked.", "properties": {"barrier for holes": {"bar": "missed, with an error in a change of 0.63 eV, where 0.5 was allowed and predicting no change gives 1.03", "least_change_taken_as_resolved": "0.65 eV"}}, "failed": {"barrier for electrons": "an error in a change of 1.63 eV, against a bar of 0.50 and 1.60 for predicting no change"}}, "known_limit": "Against 12 measured cases on GaN and SiC, ten of this method's conduction edges were within about 0.8 eV, as often high as low. MgO's was about 3 eV too low, and that of an oxide of Al and Ti 1.5 eV too high. So a change in the barrier for electrons between insulators was no better than predicting none.", "caveats": ["By our own rule, a cell is partly crystallised if its cations' strongest Bragg peak is over half a perfect crystal's. Glassy ones have 0.15 to 0.4 of it, and some lie between.", "The hybrid's gaps of these glasses can miss those of real films by about 2 eV either way. Silica's is 9.9 eV against a measured 8.9 (Afanas'ev and Stesmans, 2000), and MgO's barriers on GaN are 2.3 eV for holes and 0.1 for electrons, against a measured 1.2 and 2.8 (Supardan and colleagues, 2019)."], "quench_ps": 13.8, "partly_crystallised": false, "strongest_bragg_peak_of_the_cations": 0.37, "barriers_ev": {"electrons": 0.778, "holes": 1.175}, "r2scan_gap_at_one_k_point_ev": 2.221, "largest_force_left_ev_angstrom": 0.095, "structure_from_learned_potential": {"lattice_angstrom": [[9.567, 5.524, 0.0], [-9.567, 5.524, 0.0], [0.0, 0.0, 49.211]], "sites_fractional": [["Ga", 0.0163, 0.5111, 0.5704], ["Ga", 0.1632, 0.8472, 0.5717], ["Ga", 0.004, 0.0035, 0.5648], ["Ga", 0.159, 0.318, 0.5709], ["Ga", 0.3351, 0.6702, 0.5713], ["Ga", 0.3566, 0.179, 0.5727], ["Ga", 0.4966, 0.5121, 0.5702], ["Ga", 0.6835, 0.8425, 0.5711], ["Ga", 0.4959, 0.9879, 0.5714], ["Ga", 0.6681, 0.3349, 0.5648], ["Ga", 0.8209, 0.6487, 0.5718], ["Ga", 0.8306, 0.1854, 0.5719], ["N", 0.1747, 0.684, 0.5572], ["N", 0.3377, 0.0051, 0.5582], ["N", 0.179, 0.1632, 0.5569], ["N", 0.3219, 0.4943, 0.5576], ["N", 0.5093, 0.8304, 0.5571], ["N", 0.5076, 0.3482, 0.5563], ["N", 0.67, 0.6703, 0.5571], ["N", 0.842, 0.0179, 0.5578], ["N", 0.6577, 0.1622, 0.5567], ["N", 0.8405, 0.4971, 0.5565], ["N", 0.9871, 0.8261, 0.5576], ["N", 0.0031, 0.3373, 0.5573], ["Ga", 0.1686, 0.6695, 0.5179], ["Ga", 0.334, 0.0007, 0.5184], ["Ga", 0.17, 0.168, 0.517], ["Ga", 0.3314, 0.4996, 0.518], ["Ga", 0.5008, 0.8324, 0.5179], ["Ga", 0.4994, 0.335, 0.5168], ["Ga", 0.6672, 0.6672, 0.5177], ["Ga", 0.8327, 0.0021, 0.5173], ["Ga", 0.6652, 0.1644, 0.5169], ["Ga", 0.8357, 0.5009, 0.5168], ["Ga", 0.9985, 0.8306, 0.5173], ["Ga", 0.0005, 0.3338, 0.5178], ["N", 0.0, 0.5, 0.5044], ["N", 0.1667, 0.8333, 0.5044], ["N", 0.0, 0.0, 0.5044], ["N", 0.1667, 0.3333, 0.5044], ["N", 0.3333, 0.6667, 0.5044], ["N", 0.3333, 0.1667, 0.5044], ["N", 0.5, 0.5, 0.5044], ["N", 0.6667, 0.8333, 0.5044], ["N", 0.5, 0.0, 0.5044], ["N", 0.6667, 0.3333, 0.5044], ["N", 0.8333, 0.6667, 0.5044], ["N", 0.8333, 0.1667, 0.5044], ["Ga", 0.0, 0.5, 0.4646], ["Ga", 0.1667, 0.8333, 0.4646], ["Ga", 0.0, 0.0, 0.4646], ["Ga", 0.1667, 0.3333, 0.4646], ["Ga", 0.3333, 0.6667, 0.4646], ["Ga", 0.3333, 0.1667, 0.4646], ["Ga", 0.5, 0.5, 0.4646], ["Ga", 0.6667, 0.8333, 0.4646], ["Ga", 0.5, 0.0, 0.4646], ["Ga", 0.6667, 0.3333, 0.4646], ["Ga", 0.8333, 0.6667, 0.4646], ["Ga", 0.8333, 0.1667, 0.4646], ["N", 0.1667, 0.6667, 0.4516], ["N", 0.3333, 1.0, 0.4516], ["N", 0.1667, 0.1667, 0.4516], ["N", 0.3333, 0.5, 0.4516], ["N", 0.5, 0.8333, 0.4516], ["N", 0.5, 0.3333, 0.4516], ["N", 0.6667, 0.6667, 0.4516], ["N", 0.8333, 1.0, 0.4516], ["N", 0.6667, 0.1667, 0.4516], ["N", 0.8333, 0.5, 0.4516], ["N", 0.0, 0.8333, 0.4516], ["N", 1.0, 0.3333, 0.4516], ["Ga", 0.1667, 0.6667, 0.4118], ["Ga", 0.3333, 1.0, 0.4118], ["Ga", 0.1667, 0.1667, 0.4118], ["Ga", 0.3333, 0.5, 0.4118], ["Ga", 0.5, 0.8333, 0.4118], ["Ga", 0.5, 0.3333, 0.4118], ["Ga", 0.6667, 0.6667, 0.4118], ["Ga", 0.8333, 1.0, 0.4118], ["Ga", 0.6667, 0.1667, 0.4118], ["Ga", 0.8333, 0.5, 0.4118], ["Ga", 0.0, 0.8333, 0.4118], ["Ga", 1.0, 0.3333, 0.4118], ["N", 0.0, 0.5, 0.3988], ["N", 0.1667, 0.8333, 0.3988], ["N", 0.0, 0.0, 0.3988], ["N", 0.1667, 0.3333, 0.3988], ["N", 0.3333, 0.6667, 0.3988], ["N", 0.3333, 0.1667, 0.3988], ["N", 0.5, 0.5, 0.3988], ["N", 0.6667, 0.8333, 0.3988], ["N", 0.5, 0.0, 0.3988], ["N", 0.6667, 0.3333, 0.3988], ["N", 0.8333, 0.6667, 0.3988], ["N", 0.8333, 0.1667, 0.3988], ["Ga", 0.0, 0.5, 0.359], ["Ga", 0.1667, 0.8333, 0.359], ["Ga", 0.0, 0.0, 0.359], ["Ga", 0.1667, 0.3333, 0.359], ["Ga", 0.3333, 0.6667, 0.359], ["Ga", 0.3333, 0.1667, 0.359], ["Ga", 0.5, 0.5, 0.359], ["Ga", 0.6667, 0.8333, 0.359], ["Ga", 0.5, 0.0, 0.359], ["Ga", 0.6667, 0.3333, 0.359], ["Ga", 0.8333, 0.6667, 0.359], ["Ga", 0.8333, 0.1667, 0.359], ["N", 0.1667, 0.6667, 0.346], ["N", 0.3333, 1.0, 0.346], ["N", 0.1667, 0.1667, 0.346], ["N", 0.3333, 0.5, 0.346], ["N", 0.5, 0.8333, 0.346], ["N", 0.5, 0.3333, 0.346], ["N", 0.6667, 0.6667, 0.346], ["N", 0.8333, 1.0, 0.346], ["N", 0.6667, 0.1667, 0.346], ["N", 0.8333, 0.5, 0.346], ["N", 0.0, 0.8333, 0.346], ["N", 1.0, 0.3333, 0.346], ["H", 0.3333, 1.0, 0.3253], ["H", 0.1667, 0.1667, 0.3253], ["H", 0.3333, 0.5, 0.3253], ["H", 0.5, 0.8333, 0.3253], ["H", 0.6667, 0.6667, 0.3253], ["H", 0.6667, 0.1667, 0.3253], ["H", 0.8333, 0.5, 0.3253], ["H", 0.0, 0.8333, 0.3253], ["H", 1.0, 0.3333, 0.3253], ["Ga", 0.9964, 0.4929, 0.9975], ["Ga", 0.1591, 0.826, 0.9993], ["Ga", 0.9999, 0.0022, 0.998], ["Ga", 0.1767, 0.3333, 0.9997], ["Ga", 0.3298, 0.664, 0.0004], ["Ga", 0.3311, 0.1593, 0.9978], ["Ga", 0.4986, 0.5008, 0.0083], ["Ga", 0.6661, 0.833, 0.9991], ["Ga", 0.4953, 0.9965, 0.0093], ["Ga", 0.6633, 0.3389, 0.9981], ["Ga", 0.8338, 0.6652, 0.9963], ["Ga", 0.8232, 0.1589, 0.999], ["N", 0.1607, 0.6602, 0.0129], ["N", 0.3261, 0.9932, 0.0139], ["N", 0.1685, 0.1621, 0.0128], ["N", 0.3334, 0.5025, 0.0151], ["N", 0.4992, 0.8306, 0.0138], ["N", 0.4948, 0.3304, 0.0131], ["N", 0.6689, 0.6662, 0.0129], ["N", 0.8313, 0.9977, 0.013], ["N", 0.6606, 0.1699, 0.0132], ["N", 0.8327, 0.4996, 0.0117], ["N", 0.9949, 0.8321, 0.0119], ["N", 0.9995, 0.3272, 0.0112], ["Ga", 0.165, 0.6656, 0.0522], ["Ga", 0.3294, 0.999, 0.0537], ["Ga", 0.1663, 0.1654, 0.0521], ["Ga", 0.3313, 0.4999, 0.0543], ["Ga", 0.5001, 0.8304, 0.0538], ["Ga", 0.4994, 0.3305, 0.0532], ["Ga", 0.6702, 0.6689, 0.0531], ["Ga", 0.8343, 0.0004, 0.0522], ["Ga", 0.669, 0.1698, 0.0534], ["Ga", 0.8343, 0.5011, 0.0516], ["Ga", 0.9988, 0.8334, 0.0517], ["Ga", 0.0003, 0.3332, 0.0515], ["N", 0.0, 0.5, 0.0658], ["N", 0.1667, 0.8333, 0.0658], ["N", 0.0, 0.0, 0.0658], ["N", 0.1667, 0.3333, 0.0658], ["N", 0.3333, 0.6667, 0.0658], ["N", 0.3333, 0.1667, 0.0658], ["N", 0.5, 0.5, 0.0658], ["N", 0.6667, 0.8333, 0.0658], ["N", 0.5, 0.0, 0.0658], ["N", 0.6667, 0.3333, 0.0658], ["N", 0.8333, 0.6667, 0.0658], ["N", 0.8333, 0.1667, 0.0658], ["Ga", 0.0, 0.5, 0.1056], ["Ga", 0.1667, 0.8333, 0.1056], ["Ga", 0.0, 0.0, 0.1056], ["Ga", 0.1667, 0.3333, 0.1056], ["Ga", 0.3333, 0.6667, 0.1056], ["Ga", 0.3333, 0.1667, 0.1056], ["Ga", 0.5, 0.5, 0.1056], ["Ga", 0.6667, 0.8333, 0.1056], ["Ga", 0.5, 0.0, 0.1056], ["Ga", 0.6667, 0.3333, 0.1056], ["Ga", 0.8333, 0.6667, 0.1056], ["Ga", 0.8333, 0.1667, 0.1056], ["N", 0.1667, 0.6667, 0.1186], ["N", 0.3333, 1.0, 0.1186], ["N", 0.1667, 0.1667, 0.1186], ["N", 0.3333, 0.5, 0.1186], ["N", 0.5, 0.8333, 0.1186], ["N", 0.5, 0.3333, 0.1186], ["N", 0.6667, 0.6667, 0.1186], ["N", 0.8333, 1.0, 0.1186], ["N", 0.6667, 0.1667, 0.1186], ["N", 0.8333, 0.5, 0.1186], ["N", 0.0, 0.8333, 0.1186], ["N", 1.0, 0.3333, 0.1186], ["Ga", 0.1667, 0.6667, 0.1583], ["Ga", 0.3333, 1.0, 0.1583], ["Ga", 0.1667, 0.1667, 0.1583], ["Ga", 0.3333, 0.5, 0.1583], ["Ga", 0.5, 0.8333, 0.1583], ["Ga", 0.5, 0.3333, 0.1583], ["Ga", 0.6667, 0.6667, 0.1583], ["Ga", 0.8333, 1.0, 0.1583], ["Ga", 0.6667, 0.1667, 0.1583], ["Ga", 0.8333, 0.5, 0.1583], ["Ga", 0.0, 0.8333, 0.1583], ["Ga", 1.0, 0.3333, 0.1583], ["N", 0.0, 0.5, 0.1713], ["N", 0.1667, 0.8333, 0.1713], ["N", 0.0, 0.0, 0.1713], ["N", 0.1667, 0.3333, 0.1713], ["N", 0.3333, 0.6667, 0.1713], ["N", 0.3333, 0.1667, 0.1713], ["N", 0.5, 0.5, 0.1713], ["N", 0.6667, 0.8333, 0.1713], ["N", 0.5, 0.0, 0.1713], ["N", 0.6667, 0.3333, 0.1713], ["N", 0.8333, 0.6667, 0.1713], ["N", 0.8333, 0.1667, 0.1713], ["Ga", 0.0, 0.5, 0.2111], ["Ga", 0.1667, 0.8333, 0.2111], ["Ga", 0.0, 0.0, 0.2111], ["Ga", 0.1667, 0.3333, 0.2111], ["Ga", 0.3333, 0.6667, 0.2111], ["Ga", 0.3333, 0.1667, 0.2111], ["Ga", 0.5, 0.5, 0.2111], ["Ga", 0.6667, 0.8333, 0.2111], ["Ga", 0.5, 0.0, 0.2111], ["Ga", 0.6667, 0.3333, 0.2111], ["Ga", 0.8333, 0.6667, 0.2111], ["Ga", 0.8333, 0.1667, 0.2111], ["N", 0.1667, 0.6667, 0.2241], ["N", 0.3333, 1.0, 0.2241], ["N", 0.1667, 0.1667, 0.2241], ["N", 0.3333, 0.5, 0.2241], ["N", 0.5, 0.8333, 0.2241], ["N", 0.5, 0.3333, 0.2241], ["N", 0.6667, 0.6667, 0.2241], ["N", 0.8333, 1.0, 0.2241], ["N", 0.6667, 0.1667, 0.2241], ["N", 0.8333, 0.5, 0.2241], ["N", 0.0, 0.8333, 0.2241], ["N", 1.0, 0.3333, 0.2241], ["H", 0.3333, 1.0, 0.2448], ["H", 0.1667, 0.1667, 0.2448], ["H", 0.3333, 0.5, 0.2448], ["H", 0.5, 0.8333, 0.2448], ["H", 0.6667, 0.6667, 0.2448], ["H", 0.6667, 0.1667, 0.2448], ["H", 0.8333, 0.5, 0.2448], ["H", 0.0, 0.8333, 0.2448], ["H", 1.0, 0.3333, 0.2448], ["Sr", 0.5722, 0.1173, 0.9448], ["Y", 0.4787, 0.5899, 0.6909], ["O", 0.7804, 0.1386, 0.9634], ["Y", 0.8916, 0.4439, 0.634], ["O", 0.6391, 0.9762, 0.6598], ["O", 0.7084, 0.8951, 0.9018], ["O", 0.2626, 0.8884, 0.7348], ["O", 0.2107, 0.9039, 0.867], ["Y", 0.5736, 0.4659, 0.6332], ["Y", 0.3825, 0.084, 0.7586], ["O", 0.9979, 0.6339, 0.661], ["O", 0.3153, 0.1933, 0.7326], ["O", 0.2676, 0.5886, 0.8926], ["O", 0.6794, 0.3716, 0.6582], ["O", 0.9409, 0.7803, 0.7807], ["O", 0.3909, 0.3913, 0.6626], ["Sr", 0.4163, 0.3612, 0.9403], ["O", 0.4369, 0.2322, 0.6077], ["O", 0.6531, 0.6781, 0.6596], ["O", 0.9998, 0.518, 0.7301], ["Sr", 0.659, 0.3436, 0.8689], ["O", 0.4319, 0.2978, 0.8409], ["O", 0.3561, 0.8675, 0.9171], ["Y", 0.7514, 0.1076, 0.8841], ["Y", 0.8161, 0.4862, 0.9325], ["O", 0.5993, 0.133, 0.7443], ["O", 0.8981, 0.9831, 0.7305], ["O", 0.3736, 0.8396, 0.8254], ["O", 0.8481, 0.3118, 0.8557], ["O", 0.6486, 0.3543, 0.9614], ["Sr", 0.2795, 0.5831, 0.8212], ["O", 0.1343, 0.8964, 0.6068], ["Y", 0.33, 0.8022, 0.8745], ["O", 0.7798, 0.5723, 0.6073], ["Y", 0.1243, 0.4541, 0.7586], ["Sr", 0.1056, 0.9932, 0.7071], ["O", 0.5318, 0.3277, 0.7775], ["O", 0.5399, 0.0413, 0.8618], ["O", 0.9997, 0.0158, 0.9604], ["O", 0.0054, 0.3592, 0.6564], ["O", 0.0004, 0.1292, 0.7946], ["Sr", 0.2243, 0.7748, 0.6327], ["O", 0.704, 0.8861, 0.7891], ["O", 0.5297, 0.5629, 0.9064], ["O", 0.7176, 0.265, 0.9093], ["O", 0.1018, 0.0415, 0.8379], ["Y", 0.9154, 0.2402, 0.821], ["O", 0.3296, 0.6582, 0.9641], ["Sr", 0.4553, 0.738, 0.7587], ["Y", 0.7787, 0.7712, 0.7487], ["Y", 0.0638, 0.7207, 0.7489], ["O", 0.7705, 0.5685, 0.8908], ["O", 0.3613, 0.6839, 0.6677], ["O", 0.4863, 0.9466, 0.6074], ["Y", 0.8343, 0.8494, 0.9385], ["Y", 0.8987, 0.9156, 0.8139], ["O", 0.1031, 0.6269, 0.8499], ["O", 0.1515, 0.8155, 0.9627], ["Sr", 0.9014, 0.788, 0.6335], ["Y", 0.178, 0.6702, 0.9393], ["Sr", 0.006, 0.2536, 0.9441], ["O", 0.9894, 0.4835, 0.9596], ["O", 0.3023, 0.515, 0.7277], ["Y", 0.6816, 0.7113, 0.8769], ["Y", 0.6001, 0.9442, 0.8234], ["O", 0.1369, 0.3431, 0.841], ["O", 0.253, 0.204, 0.9011], ["O", 0.2284, 0.347, 0.9646], ["O", 0.7437, 0.8707, 0.6073], ["O", 0.0154, 0.5884, 0.9062], ["O", 0.5885, 0.7876, 0.719], ["O", 0.8101, 0.0251, 0.8443], ["O", 0.3416, 0.6767, 0.6081], ["Sr", 0.4678, 0.2609, 0.6914], ["O", 0.3669, 0.1432, 0.9623], ["Sr", 0.4885, 0.7339, 0.9281], ["Y", 0.0493, 0.4476, 0.8777], ["O", 0.1205, 0.2429, 0.606], ["Sr", 0.2256, 0.1155, 0.6352], ["Sr", 0.2048, 0.9916, 0.9293], ["O", 0.972, 0.8857, 0.9004], ["Sr", 0.1268, 0.5321, 0.6891], ["O", 0.5155, 0.6538, 0.8446], ["Sr", 0.1332, 0.7884, 0.8133], ["Sr", 0.7793, 0.9133, 0.687], ["Sr", 0.8139, 0.0869, 0.7591], ["Sr", 0.8132, 0.5419, 0.6958], ["O", 0.4856, 0.5478, 0.6062], ["O", 0.3569, 0.0358, 0.6681], ["O", 0.1875, 0.6486, 0.7782], ["Y", 0.7066, 0.295, 0.7732], ["O", 0.578, 0.4885, 0.7151], ["Y", 0.429, 0.4167, 0.7501], ["O", 0.8269, 0.6652, 0.9585], ["Y", 0.0611, 0.0901, 0.8787], ["Y", 0.9819, 0.7202, 0.875], ["Y", 0.2136, 0.2232, 0.81], ["Sr", 0.3519, 0.4264, 0.8748], ["Sr", 0.4504, 0.9106, 0.6944], ["O", 0.2796, 0.4178, 0.7847], ["O", 0.579, 0.616, 0.769], ["Sr", 0.5981, 0.54, 0.8123], ["O", 0.9783, 0.2224, 0.8953], ["O", 0.2864, 0.05, 0.799], ["Y", 0.3642, 0.0722, 0.8411], ["O", 0.8363, 0.7308, 0.8421], ["O", 0.6583, 0.8142, 0.9629], ["O", 0.9246, 0.3368, 0.78], ["O", 0.8018, 0.2382, 0.6066], ["O", 0.058, 0.5446, 0.6063], ["Sr", 0.2391, 0.4586, 0.6305], ["Y", 0.5451, 0.7925, 0.6297], ["Sr", 0.9057, 0.1304, 0.6342], ["O", 0.6785, 0.1452, 0.8039], ["O", 0.0023, 0.0004, 0.662], ["O", 0.9234, 0.7469, 0.7219], ["Sr", 0.571, 0.1349, 0.6354]]}, "structure_after_r2scan": {"lattice_angstrom": [[9.567, 5.524, 0.0], [-9.567, 5.524, 0.0], [0.0, 0.0, 49.211]], "sites_fractional": [["Ga", 0.0138, 0.5105, 0.5705], ["Ga", 0.1612, 0.8456, 0.5717], ["Ga", 0.0029, 0.0029, 0.5653], ["Ga", 0.157, 0.3167, 0.5708], ["Ga", 0.3333, 0.6689, 0.5711], ["Ga", 0.3548, 0.1782, 0.5725], ["Ga", 0.4953, 0.511, 0.5702], ["Ga", 0.682, 0.8413, 0.571], ["Ga", 0.4949, 0.9872, 0.5713], ["Ga", 0.6676, 0.3348, 0.5653], ["Ga", 0.8191, 0.6474, 0.5716], ["Ga", 0.8289, 0.1842, 0.5719], ["N", 0.1731, 0.6827, 0.5572], ["N", 0.336, 0.004, 0.5582], ["N", 0.1777, 0.1628, 0.5569], ["N", 0.3206, 0.4934, 0.5575], ["N", 0.5078, 0.8292, 0.5571], ["N", 0.5068, 0.3474, 0.5565], ["N", 0.6686, 0.6694, 0.557], ["N", 0.8407, 0.0169, 0.5579], ["N", 0.6567, 0.162, 0.5567], ["N", 0.8393, 0.4969, 0.5564], ["N", 0.9858, 0.8256, 0.5576], ["N", 0.0015, 0.3369, 0.5574], ["Ga", 0.1684, 0.6695, 0.518], ["Ga", 0.3338, 0.0006, 0.5184], ["Ga", 0.1699, 0.1678, 0.5171], ["Ga", 0.331, 0.4994, 0.518], ["Ga", 0.5008, 0.8322, 0.5179], ["Ga", 0.4996, 0.3351, 0.517], ["Ga", 0.6671, 0.6672, 0.5177], ["Ga", 0.8328, 0.0023, 0.5175], ["Ga", 0.665, 0.1645, 0.5171], ["Ga", 0.8355, 0.5008, 0.5169], ["Ga", 0.9981, 0.8306, 0.5175], ["Ga", 0.0003, 0.334, 0.518], ["N", 0.0, 0.5, 0.5044], ["N", 0.1667, 0.8333, 0.5044], ["N", 0.0, 0.0, 0.5044], ["N", 0.1667, 0.3333, 0.5044], ["N", 0.3333, 0.6667, 0.5044], ["N", 0.3333, 0.1667, 0.5044], ["N", 0.5, 0.5, 0.5044], ["N", 0.6667, 0.8333, 0.5044], ["N", 0.5, 0.0, 0.5044], ["N", 0.6667, 0.3333, 0.5044], ["N", 0.8333, 0.6667, 0.5044], ["N", 0.8333, 0.1667, 0.5044], ["Ga", 0.0, 0.5, 0.4646], ["Ga", 0.1667, 0.8333, 0.4646], ["Ga", 0.0, 0.0, 0.4646], ["Ga", 0.1667, 0.3333, 0.4646], ["Ga", 0.3333, 0.6667, 0.4646], ["Ga", 0.3333, 0.1667, 0.4646], ["Ga", 0.5, 0.5, 0.4646], ["Ga", 0.6667, 0.8333, 0.4646], ["Ga", 0.5, 0.0, 0.4646], ["Ga", 0.6667, 0.3333, 0.4646], ["Ga", 0.8333, 0.6667, 0.4646], ["Ga", 0.8333, 0.1667, 0.4646], ["N", 0.1667, 0.6667, 0.4516], ["N", 0.3333, 1.0, 0.4516], ["N", 0.1667, 0.1667, 0.4516], ["N", 0.3333, 0.5, 0.4516], ["N", 0.5, 0.8333, 0.4516], ["N", 0.5, 0.3333, 0.4516], ["N", 0.6667, 0.6667, 0.4516], ["N", 0.8333, 1.0, 0.4516], ["N", 0.6667, 0.1667, 0.4516], ["N", 0.8333, 0.5, 0.4516], ["N", 0.0, 0.8333, 0.4516], ["N", 1.0, 0.3333, 0.4516], ["Ga", 0.1667, 0.6667, 0.4118], ["Ga", 0.3333, 1.0, 0.4118], ["Ga", 0.1667, 0.1667, 0.4118], ["Ga", 0.3333, 0.5, 0.4118], ["Ga", 0.5, 0.8333, 0.4118], ["Ga", 0.5, 0.3333, 0.4118], ["Ga", 0.6667, 0.6667, 0.4118], ["Ga", 0.8333, 1.0, 0.4118], ["Ga", 0.6667, 0.1667, 0.4118], ["Ga", 0.8333, 0.5, 0.4118], ["Ga", 0.0, 0.8333, 0.4118], ["Ga", 1.0, 0.3333, 0.4118], ["N", 0.0, 0.5, 0.3988], ["N", 0.1667, 0.8333, 0.3988], ["N", 0.0, 0.0, 0.3988], ["N", 0.1667, 0.3333, 0.3988], ["N", 0.3333, 0.6667, 0.3988], ["N", 0.3333, 0.1667, 0.3988], ["N", 0.5, 0.5, 0.3988], ["N", 0.6667, 0.8333, 0.3988], ["N", 0.5, 0.0, 0.3988], ["N", 0.6667, 0.3333, 0.3988], ["N", 0.8333, 0.6667, 0.3988], ["N", 0.8333, 0.1667, 0.3988], ["Ga", 0.0, 0.5, 0.359], ["Ga", 0.1667, 0.8333, 0.359], ["Ga", 0.0, 0.0, 0.359], ["Ga", 0.1667, 0.3333, 0.359], ["Ga", 0.3333, 0.6667, 0.359], ["Ga", 0.3333, 0.1667, 0.359], ["Ga", 0.5, 0.5, 0.359], ["Ga", 0.6667, 0.8333, 0.359], ["Ga", 0.5, 0.0, 0.359], ["Ga", 0.6667, 0.3333, 0.359], ["Ga", 0.8333, 0.6667, 0.359], ["Ga", 0.8333, 0.1667, 0.359], ["N", 0.1667, 0.6667, 0.346], ["N", 0.3333, 1.0, 0.346], ["N", 0.1667, 0.1667, 0.346], ["N", 0.3333, 0.5, 0.346], ["N", 0.5, 0.8333, 0.346], ["N", 0.5, 0.3333, 0.346], ["N", 0.6667, 0.6667, 0.346], ["N", 0.8333, 1.0, 0.346], ["N", 0.6667, 0.1667, 0.346], ["N", 0.8333, 0.5, 0.346], ["N", 0.0, 0.8333, 0.346], ["N", 1.0, 0.3333, 0.346], ["H", 0.3333, 1.0, 0.3253], ["H", 0.1667, 0.1667, 0.3253], ["H", 0.3333, 0.5, 0.3253], ["H", 0.5, 0.8333, 0.3253], ["H", 0.6667, 0.6667, 0.3253], ["H", 0.6667, 0.1667, 0.3253], ["H", 0.8333, 0.5, 0.3253], ["H", 0.0, 0.8333, 0.3253], ["H", 1.0, 0.3333, 0.3253], ["Ga", 0.9983, 0.4931, 0.9979], ["Ga", 0.1608, 0.828, 0.9996], ["Ga", 0.0012, 0.0021, 0.9981], ["Ga", 0.1789, 0.334, 0.9996], ["Ga", 0.3324, 0.6648, 0.0], ["Ga", 0.3334, 0.1608, 0.9978], ["Ga", 0.4998, 0.5015, 0.008], ["Ga", 0.6684, 0.8332, 0.9984], ["Ga", 0.497, 0.9976, 0.009], ["Ga", 0.6655, 0.3397, 0.9981], ["Ga", 0.8356, 0.6651, 0.9967], ["Ga", 0.8254, 0.1598, 0.9988], ["N", 0.1635, 0.6616, 0.0128], ["N", 0.328, 0.9945, 0.0139], ["N", 0.17, 0.1626, 0.0127], ["N", 0.3348, 0.5033, 0.0151], ["N", 0.5017, 0.8318, 0.0134], ["N", 0.497, 0.3315, 0.0131], ["N", 0.6705, 0.6667, 0.0128], ["N", 0.8325, 0.998, 0.0128], ["N", 0.6628, 0.1705, 0.0132], ["N", 0.8347, 0.4998, 0.012], ["N", 0.9962, 0.8325, 0.0122], ["N", 0.0017, 0.3274, 0.0113], ["Ga", 0.1652, 0.6656, 0.0521], ["Ga", 0.3297, 0.9992, 0.0535], ["Ga", 0.1664, 0.1654, 0.052], ["Ga", 0.3313, 0.4999, 0.0541], ["Ga", 0.5005, 0.8306, 0.0534], ["Ga", 0.4995, 0.3308, 0.0531], ["Ga", 0.6703, 0.669, 0.0529], ["Ga", 0.8343, 0.0002, 0.052], ["Ga", 0.6692, 0.1699, 0.0533], ["Ga", 0.8345, 0.5012, 0.0517], ["Ga", 0.9988, 0.8335, 0.0517], ["Ga", 0.0006, 0.333, 0.0514], ["N", 0.0, 0.5, 0.0658], ["N", 0.1667, 0.8333, 0.0658], ["N", 0.0, 0.0, 0.0658], ["N", 0.1667, 0.3333, 0.0658], ["N", 0.3333, 0.6667, 0.0658], ["N", 0.3333, 0.1667, 0.0658], ["N", 0.5, 0.5, 0.0658], ["N", 0.6667, 0.8333, 0.0658], ["N", 0.5, 0.0, 0.0658], ["N", 0.6667, 0.3333, 0.0658], ["N", 0.8333, 0.6667, 0.0658], ["N", 0.8333, 0.1667, 0.0658], ["Ga", 0.0, 0.5, 0.1056], ["Ga", 0.1667, 0.8333, 0.1056], ["Ga", 0.0, 0.0, 0.1056], ["Ga", 0.1667, 0.3333, 0.1056], ["Ga", 0.3333, 0.6667, 0.1056], ["Ga", 0.3333, 0.1667, 0.1056], ["Ga", 0.5, 0.5, 0.1056], ["Ga", 0.6667, 0.8333, 0.1056], ["Ga", 0.5, 0.0, 0.1056], ["Ga", 0.6667, 0.3333, 0.1056], ["Ga", 0.8333, 0.6667, 0.1056], ["Ga", 0.8333, 0.1667, 0.1056], ["N", 0.1667, 0.6667, 0.1186], ["N", 0.3333, 1.0, 0.1186], ["N", 0.1667, 0.1667, 0.1186], ["N", 0.3333, 0.5, 0.1186], ["N", 0.5, 0.8333, 0.1186], ["N", 0.5, 0.3333, 0.1186], ["N", 0.6667, 0.6667, 0.1186], ["N", 0.8333, 1.0, 0.1186], ["N", 0.6667, 0.1667, 0.1186], ["N", 0.8333, 0.5, 0.1186], ["N", 0.0, 0.8333, 0.1186], ["N", 1.0, 0.3333, 0.1186], ["Ga", 0.1667, 0.6667, 0.1583], ["Ga", 0.3333, 1.0, 0.1583], ["Ga", 0.1667, 0.1667, 0.1583], ["Ga", 0.3333, 0.5, 0.1583], ["Ga", 0.5, 0.8333, 0.1583], ["Ga", 0.5, 0.3333, 0.1583], ["Ga", 0.6667, 0.6667, 0.1583], ["Ga", 0.8333, 1.0, 0.1583], ["Ga", 0.6667, 0.1667, 0.1583], ["Ga", 0.8333, 0.5, 0.1583], ["Ga", 0.0, 0.8333, 0.1583], ["Ga", 1.0, 0.3333, 0.1583], ["N", 0.0, 0.5, 0.1713], ["N", 0.1667, 0.8333, 0.1713], ["N", 0.0, 0.0, 0.1713], ["N", 0.1667, 0.3333, 0.1713], ["N", 0.3333, 0.6667, 0.1713], ["N", 0.3333, 0.1667, 0.1713], ["N", 0.5, 0.5, 0.1713], ["N", 0.6667, 0.8333, 0.1713], ["N", 0.5, 0.0, 0.1713], ["N", 0.6667, 0.3333, 0.1713], ["N", 0.8333, 0.6667, 0.1713], ["N", 0.8333, 0.1667, 0.1713], ["Ga", 0.0, 0.5, 0.2111], ["Ga", 0.1667, 0.8333, 0.2111], ["Ga", 0.0, 0.0, 0.2111], ["Ga", 0.1667, 0.3333, 0.2111], ["Ga", 0.3333, 0.6667, 0.2111], ["Ga", 0.3333, 0.1667, 0.2111], ["Ga", 0.5, 0.5, 0.2111], ["Ga", 0.6667, 0.8333, 0.2111], ["Ga", 0.5, 0.0, 0.2111], ["Ga", 0.6667, 0.3333, 0.2111], ["Ga", 0.8333, 0.6667, 0.2111], ["Ga", 0.8333, 0.1667, 0.2111], ["N", 0.1667, 0.6667, 0.2241], ["N", 0.3333, 1.0, 0.2241], ["N", 0.1667, 0.1667, 0.2241], ["N", 0.3333, 0.5, 0.2241], ["N", 0.5, 0.8333, 0.2241], ["N", 0.5, 0.3333, 0.2241], ["N", 0.6667, 0.6667, 0.2241], ["N", 0.8333, 1.0, 0.2241], ["N", 0.6667, 0.1667, 0.2241], ["N", 0.8333, 0.5, 0.2241], ["N", 0.0, 0.8333, 0.2241], ["N", 1.0, 0.3333, 0.2241], ["H", 0.3333, 1.0, 0.2448], ["H", 0.1667, 0.1667, 0.2448], ["H", 0.3333, 0.5, 0.2448], ["H", 0.5, 0.8333, 0.2448], ["H", 0.6667, 0.6667, 0.2448], ["H", 0.6667, 0.1667, 0.2448], ["H", 0.8333, 0.5, 0.2448], ["H", 0.0, 0.8333, 0.2448], ["H", 1.0, 0.3333, 0.2448], ["Sr", 0.5778, 0.1199, 0.9445], ["Y", 0.4674, 0.5839, 0.691], ["O", 0.7856, 0.142, 0.9631], ["Y", 0.8832, 0.4385, 0.6342], ["O", 0.6308, 0.9691, 0.6597], ["O", 0.7209, 0.8927, 0.9025], ["O", 0.2453, 0.8748, 0.735], ["O", 0.2279, 0.9127, 0.8622], ["Y", 0.5663, 0.4624, 0.6333], ["Y", 0.3705, 0.0725, 0.7574], ["O", 0.9866, 0.6257, 0.6616], ["O", 0.307, 0.1855, 0.7317], ["O", 0.2812, 0.5851, 0.8869], ["O", 0.6707, 0.3663, 0.6581], ["O", 0.9237, 0.7644, 0.7809], ["O", 0.3811, 0.3869, 0.6619], ["Sr", 0.4218, 0.3639, 0.9395], ["O", 0.4308, 0.2294, 0.6078], ["O", 0.6408, 0.6729, 0.659], ["O", 0.9894, 0.5042, 0.731], ["Sr", 0.6792, 0.3632, 0.8689], ["O", 0.4576, 0.2982, 0.8405], ["O", 0.3504, 0.8604, 0.9173], ["Y", 0.7563, 0.1045, 0.8839], ["Y", 0.8245, 0.4869, 0.933], ["O", 0.5847, 0.1069, 0.7486], ["O", 0.8886, 0.9704, 0.7296], ["O", 0.3737, 0.8307, 0.8233], ["O", 0.8516, 0.3048, 0.8557], ["O", 0.6545, 0.3549, 0.9614], ["Sr", 0.2735, 0.5766, 0.8214], ["O", 0.1297, 0.8915, 0.6069], ["Y", 0.3349, 0.8042, 0.874], ["O", 0.7724, 0.5664, 0.607], ["Y", 0.1104, 0.4397, 0.7597], ["Sr", 0.0937, 0.977, 0.7073], ["O", 0.5229, 0.3225, 0.7766], ["O", 0.542, 0.0019, 0.8645], ["O", 0.0015, 0.0149, 0.9605], ["O", 0.9971, 0.3541, 0.6565], ["O", 0.0021, 0.1221, 0.7931], ["Sr", 0.2162, 0.7679, 0.6334], ["O", 0.7069, 0.8856, 0.7885], ["O", 0.5368, 0.564, 0.9045], ["O", 0.7187, 0.2655, 0.9086], ["O", 0.0897, 0.036, 0.837], ["Y", 0.9238, 0.2294, 0.8225], ["O", 0.3373, 0.6607, 0.9637], ["Sr", 0.4423, 0.7359, 0.7583], ["Y", 0.7669, 0.7613, 0.7485], ["Y", 0.0486, 0.7047, 0.7503], ["O", 0.7874, 0.5816, 0.8933], ["O", 0.35, 0.6764, 0.6675], ["O", 0.4857, 0.9444, 0.6072], ["Y", 0.8413, 0.8453, 0.938], ["Y", 0.8986, 0.9095, 0.8133], ["O", 0.0976, 0.6213, 0.8498], ["O", 0.1547, 0.8212, 0.9631], ["Sr", 0.8944, 0.7792, 0.6341], ["Y", 0.1811, 0.6743, 0.9407], ["Sr", 0.0116, 0.2473, 0.9437], ["O", 0.9939, 0.4847, 0.9603], ["O", 0.289, 0.507, 0.728], ["Y", 0.6941, 0.7162, 0.8764], ["Y", 0.5965, 0.9114, 0.8254], ["O", 0.1392, 0.3327, 0.8416], ["O", 0.2604, 0.2125, 0.9016], ["O", 0.234, 0.3482, 0.9646], ["O", 0.7387, 0.867, 0.6073], ["O", 0.0272, 0.5864, 0.9065], ["O", 0.5747, 0.7809, 0.718], ["O", 0.8142, 0.02, 0.8443], ["O", 0.3347, 0.673, 0.6079], ["Sr", 0.4529, 0.2561, 0.6905], ["O", 0.3725, 0.1467, 0.9624], ["Sr", 0.4936, 0.7342, 0.9266], ["Y", 0.0574, 0.4457, 0.8776], ["O", 0.1139, 0.2396, 0.6059], ["Sr", 0.2182, 0.1097, 0.6351], ["Sr", 0.2138, 0.9969, 0.9291], ["O", 0.9898, 0.8933, 0.9007], ["Sr", 0.1172, 0.5242, 0.6899], ["O", 0.5391, 0.6781, 0.842], ["Sr", 0.1347, 0.7931, 0.8147], ["Sr", 0.7687, 0.9029, 0.6865], ["Sr", 0.8132, 0.0798, 0.7582], ["Sr", 0.8019, 0.5249, 0.6972], ["O", 0.482, 0.5468, 0.606], ["O", 0.3489, 0.0285, 0.6675], ["O", 0.1748, 0.6344, 0.7788], ["Y", 0.6818, 0.2654, 0.7789], ["O", 0.5657, 0.4822, 0.7146], ["Y", 0.4178, 0.4101, 0.75], ["O", 0.8326, 0.6635, 0.959], ["Y", 0.0713, 0.0934, 0.8781], ["Y", 0.9954, 0.725, 0.8755], ["Y", 0.2141, 0.209, 0.8093], ["Sr", 0.3637, 0.4229, 0.8728], ["Sr", 0.4422, 0.9014, 0.694], ["O", 0.2684, 0.4062, 0.7849], ["O", 0.5655, 0.612, 0.7685], ["Sr", 0.6071, 0.5427, 0.8105], ["O", 0.9829, 0.2197, 0.8953], ["O", 0.2856, 0.0461, 0.7984], ["Y", 0.4151, 0.0754, 0.8354], ["O", 0.846, 0.7264, 0.8428], ["O", 0.6637, 0.812, 0.9622], ["O", 0.9033, 0.3154, 0.7825], ["O", 0.7976, 0.2355, 0.6066], ["O", 0.0495, 0.5439, 0.6065], ["Sr", 0.2327, 0.4549, 0.6308], ["Y", 0.5391, 0.7868, 0.6294], ["Sr", 0.8984, 0.1253, 0.6345], ["O", 0.6186, 0.1224, 0.8117], ["O", 0.9941, 0.9916, 0.6619], ["O", 0.9111, 0.7319, 0.7224], ["Sr", 0.5636, 0.1292, 0.6358]]}, "definitions": "The barrier for holes is the channel's valence edge less the insulator's, and that for electrons is the insulator's conduction edge less the channel's. By our own rule, the glass's valence edge passes over one filled level for every 20 anions, which in oxides usually puts it 0.2 to 0.7 eV under the highest, and with nitrogen can put it further. Its conduction edge passes over up to as many empty levels that are spread over fewer than ten atoms.", "run_times": ["r²SCAN and HSE06 on the channel's crystal (4 atoms): 11 s on 16 vCPUs (Intel Xeon).", "melt, quench and vibrations of the glass with PET-MAD, 6 runs (99 atoms): 1,031 to 2,502 s each on 4 vCPUs (AMD EPYC).", "r²SCAN relaxation of the glass in the DFT code, 6 runs (99 atoms): 324 to 626 s each on 16 vCPUs (AMD EPYC, Intel Xeon).", "levels of the glass in the DFT code, once with HSE06 and twice with dielectric-dependent PBE0, 6 runs (99 atoms): 222 to 485 s each on 16 vCPUs (AMD EPYC, Intel Xeon).", "melt and quench of the insulator on the channel with PET-MAD, 10 runs (285 atoms): 1,212 to 2,802 s each on 16 vCPUs (AMD EPYC).", "r²SCAN relaxation of the stack in the DFT code, 10 runs (375 atoms): 460 to 1,153 s each on 16 vCPUs (AMD EPYC, Intel Xeon)."]}